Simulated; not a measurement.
{"formula": "Ba2ZnSe2F2", "space_group": "P-4m2", "property": "electronic permittivity and Born charges", "method": {"name": "HSE06 perturbation theory, with the ions held, on the structure from r²SCAN", "program": "dft", "known_error": "In our tests of HSE06 on 19 crystals without moments, the electronic permittivity was typically 2% from the measured one, and at worst 35% too low."}, "notes": ["The indices and the reflectance, at normal incidence, hold well below the gap and above the vibrations, and the polarisability is by Clausius and Mossotti's relation. A single permittivity is a mean over directions, and the single index and the reflectance follow from the mean electronic permittivity. The principal indices are listed lowest first, and the birefringence is their spread.", "Tensors have x along a and y in the plane of a and b, and a Born tensor is that of the atom at its site's listed position, with a row for each direction of the field. An element's sites are numbered in the structure's order.", "The structure's stability wasn't tested in HSE06.", "The remaining notes are on the crystal's structure and ground state.", "The gap in r²SCAN is typically 20 to 30% too narrow, by our tests."], "values": {"electronic_permittivity": 4.44, "refractive_index": 2.11, "principal_refractive_indices": [1.957, 2.179, 2.179], "birefringence": 0.222, "reflectance_below_the_gap": 0.127, "electronic_polarisability_Å3_per_formula_unit": 20.9, "electronic_permittivity_tensor": [[4.75, 0, 0], [0, 4.75, 0], [0, 0, 3.83]], "born_charges_e": [{"site": "Ba", "mean": 2.84, "tensor": [[2.73, 0, 0], [0, 2.61, 0], [0, 0, 3.18]]}, {"site": "Zn", "mean": 1.99, "tensor": [[2.4, 0, 0], [0, 2.4, 0], [0, 0, 1.17]]}, {"site": "Se", "mean": -2.16, "tensor": [[-1.57, 0, 0], [0, -3.36, 0], [0, 0, -1.54]]}, {"site": "F1", "mean": -1.68, "tensor": [[-1.4, 0, 0], [0, -1.4, 0], [0, 0, -2.22]]}, {"site": "F2", "mean": -1.68, "tensor": [[-1.41, 0, 0], [0, -1.41, 0], [0, 0, -2.24]]}]}, "structure": {"cell": {"a": 4.223, "c": 9.198}, "sites": [["Ba", "2g", 0, 0.5, 0.3296], ["Zn", "1a", 0, 0, 0], ["Se", "2g", 0, 0.5, 0.8485], ["F", "1c", 0.5, 0.5, 0.5], ["F", "1d", 0, 0, 0.5]], "relaxed_in": "r²SCAN", "starting_structure": "a calculated one from the Open Quantum Materials Database"}, "ground_state": {"method": "r²SCAN", "program": "dft", "energy_above_hull_meV_per_atom": 20, "magnetic_order": "none"}, "run_times": {"this_property": ["HSE06 single point (7 atoms, 32 k-points): 8 s on 16 vCPUs (Intel Xeon).", "HSE06 DFPT permittivity and Born charges with their ground state (7 atoms, 32 k-points, 128-point k-mesh for the field's response in a reduced basis, 600-point k-mesh for the sum of the electric susceptibility, 18-point k-mesh for the exact exchange in that response): 17 min on 16 vCPUs (Intel Xeon).", "Together these used 4.7 vCPU-hours."]}}